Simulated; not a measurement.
{"material": "amorphous SiO₂/largely crystalline HfO₂ with an oxide layer of 75% Ce and 25% Sc", "family": "dipole layers between amorphous silica and largely crystalline hafnia", "design": {"dopant": "Ce", "codopant": "Sc", "share": 25}, "added_cations_1e14_per_cm2": {"Ce": 5.44, "Sc": 1.81}, "method": "Learned potentials made this structure. NEP89 quenched the two films, and PET-MAD relaxed them, and then, with every mass set to 25 u, melted the middle of the stack at 5000 K, held it at 3200 K for 4.5 ps, cooled it to 1400 K in 9 ps and then to 100 K, and relaxed it. r²SCAN at 500 eV (PAW, Γ point, dipole correction) then relaxed it for up to 12 steps, towards 0.12 eV/Å. Atoms tagged 0 stayed where the potentials put them, and those tagged 2 moved as one body. The undoped stacks' and crystalline oxides' values were calculated beforehand in the DFT code, with the same PAW files. A threshold shift is the vacuum step of a blank, which is the same stack with a layer of HfO₂, less this stack's.", "check_against_measurements": "This method missed its check: for six elements, differences between mean shifts were 0.32 V off, where 0.25 was allowed and predicting no change gives 0.44. That supports a large change's direction, and not its size. The other quantities are unchecked. No measured shift was compared for Ce. Measured with Sc alone, in other stacks: −0.05 V for a whole film of its oxide, with fixed charge taken out (Adachi et al., ECS Transactions 11(4), 157, 2007).", "limits": "There is no silicon channel, gate metal or fixed charge, and the layer was put at the interface by hand. The potentials have no explicit long-range electrostatics. PET-MAD's energies favour large dipoles more than r²SCAN's do, so it probably exaggerates differences between layers. The slab's free faces can set its gap. The melt's height is fixed by an assumed volume for each oxide, which the added thickness mostly repeats.", "note": "This is one small glass. Its step scatters from glass to glass by 0.6 to 1.2 V, depending on the layer, so only the mean of many is a prediction. A state's shares are as the DFT code divides it among the atoms, and another division would give other shares.", "zero_of_the_shifts": "The blank only adds HfO₂ to HfO₂, which should shift nothing, yet its vacuum step lies 0.26 ± 0.05 V from that of the stack with no layer, for an unknown cause. So the zero of these shifts is unsure by about that much, and those from the blank were mostly more negative than the measured ones.", "threshold_shift_of_all_cells_V": {"mean": -0.376, "standard_error": 0.057, "cells": 125, "mean_from_the_stack_with_no_layer": -0.111}, "r2SCAN": {"vacuum_step_hafnia_less_silica_eV": -1.782, "slab_gap_eV": 0.848, "highest_filled_state_shares": {"O": 0.69, "Si": 0.0, "Hf": 0.0, "Ce": 0.3, "Sc": 0.0}, "lowest_empty_state_shares": {"O": 0.03, "Si": 0.0, "Hf": 0.0, "Ce": 0.96, "Sc": 0.0}, "threshold_shift_V": 0.16, "largest_force_left_eV_per_angstrom": 0.066, "dopants": {"Ce": {"effective_coordination_number": 4.48, "oxygen_bond_angstrom": 2.193, "share_of_its_oxygens_on_Si": 0.29, "share_of_its_oxygens_on_Hf": 0.62}, "Sc": {"effective_coordination_number": 5.06, "oxygen_bond_angstrom": 2.11, "share_of_its_oxygens_on_Si": 0.18, "share_of_its_oxygens_on_Hf": 0.82}}, "Si_O_Si_bridges": 42, "oxygens_on_one_Si": 13, "O_O_bonds": 0}, "structure_from_the_learned_potentials": {"cell_angstrom": [10.5, 10.5, 29.0], "elements": "O Si O Si O O O Si Si Si Si O O O O O O O Si O O O O O O O O Si Si O O O Si Si Si Si O O O O O Si O Si Si O O Si O O O Si Si Si O O Si O O O O O O O O O O Si Si O O Si O O O O Hf O Hf O Hf O O O O O O O Hf O O O O Hf O Hf Hf Hf Hf Hf O O O O O O O O Hf Hf O O O O O O O O Hf Hf O O Hf O Hf O O Hf O Hf O Hf O O Hf O Hf O Hf Hf O Hf O O O O Ce O O Ce O O O O O Sc O Ce O O O Ce O Ce Ce Sc O", "tags": "11100011011101111000110011011101001011001111000111100000000100000100000112211211111112122112122122112222121111211122211212222222211211212212112211111111111111111111111", "positions_angstrom": [[8.0, 5.924, 12.33], [0.444, 7.363, 17.494], [6.561, 2.48, 9.746], [8.991, 2.382, 6.276], [5.299, 9.043, 7.175], [9.316, 6.219, 5.19], [6.052, 6.681, 16.152], [9.444, 1.834, 11.145], [4.609, 7.704, 7.758], [0.324, 4.519, 10.265], [6.496, 2.457, 11.342], [3.058, 1.708, 10.746], [9.418, 9.768, 7.538], [10.081, 3.071, 10.273], [7.218, 5.322, 9.779], [3.079, 6.708, 11.452], [4.223, 5.161, 9.599], [3.86, 3.095, 8.064], [1.38, 1.75, 6.635], [6.755, 5.609, 5.183], [0.54, 4.997, 11.825], [4.545, 7.686, 9.347], [10.026, 8.776, 5.189], [5.055, 3.831, 5.924], [6.255, 3.986, 11.876], [8.777, 1.056, 9.784], [8.08, 2.36, 7.63], [4.33, 6.542, 10.462], [0.42, 9.62, 10.932], [9.993, 2.483, 12.703], [10.437, 7.407, 7.388], [5.068, 8.399, 14.22], [5.292, 5.45, 5.856], [2.692, 6.386, 6.207], [2.623, 0.821, 9.406], [8.342, 5.941, 8.816], [3.427, 0.558, 13.347], [9.806, 5.552, 9.497], [0.071, 2.704, 6.548], [8.96, 0.892, 5.572], [1.791, 4.316, 9.547], [10.055, 9.868, 18.83], [9.329, 6.523, 14.508], [3.753, 1.72, 12.26], [9.948, 10.167, 6.04], [8.339, 5.241, 7.375], [8.464, 3.611, 5.357], [7.557, 1.514, 8.876], [10.144, 0.378, 11.62], [10.47, 5.821, 17.474], [6.646, 9.735, 16.059], [4.161, 2.634, 6.541], [5.199, 0.071, 7.69], [8.218, 5.172, 5.756], [0.951, 0.298, 6.037], [2.693, 2.35, 5.87], [10.4, 7.28, 5.757], [2.547, 5.174, 7.3], [3.906, 0.121, 8.669], [1.734, 10.152, 10.125], [8.208, 7.57, 8.657], [5.4, 6.366, 7.223], [3.919, 6.022, 5.173], [6.625, 0.3, 8.398], [1.715, 1.569, 8.198], [3.641, 3.216, 12.968], [4.995, 1.237, 6.564], [9.597, 8.398, 8.388], [3.162, 4.442, 8.628], [3.12, 7.67, 7.101], [1.366, 6.71, 5.355], [6.85, 5.438, 11.343], [0.402, 0.127, 17.729], [1.729, 9.715, 23.823], [1.73, 6.217, 23.827], [0.749, 3.506, 18.457], [4.323, 4.337, 19.707], [1.727, 2.715, 23.823], [7.595, 1.619, 19.951], [2.841, 5.523, 19.378], [4.083, 0.691, 19.637], [3.265, 9.276, 15.831], [5.647, 4.365, 18.155], [7.077, 8.141, 18.739], [2.204, 1.772, 16.199], [4.134, 4.468, 21.814], [4.348, 5.677, 14.147], [9.383, 4.473, 21.812], [2.88, 7.966, 23.399], [4.723, 0.423, 17.624], [8.501, 10.423, 19.029], [9.387, 7.965, 21.814], [0.529, 8.182, 16.098], [2.876, 0.966, 23.396], [6.655, 0.968, 22.01], [5.22, 3.83, 14.337], [0.294, 9.715, 22.294], [5.544, 6.217, 22.298], [3.982, 7.227, 15.759], [3.305, 7.552, 19.483], [9.38, 0.972, 21.811], [1.409, 4.468, 22.009], [9.42, 9.719, 23.762], [9.418, 2.72, 23.763], [5.287, 6.214, 20.086], [9.422, 6.217, 23.769], [10.403, 6.261, 20.225], [0.175, 9.688, 20.261], [5.202, 2.47, 17.219], [9.817, 4.697, 19.167], [6.659, 4.468, 22.008], [4.418, 9.339, 11.345], [8.852, 2.993, 19.737], [8.644, 8.975, 13.863], [4.13, 0.967, 21.813], [6.981, 6.217, 23.826], [4.171, 9.718, 23.771], [3.641, 2.611, 18.693], [6.624, 9.97, 17.989], [8.126, 0.968, 23.395], [3.092, 9.59, 19.735], [4.171, 6.215, 23.767], [8.13, 7.966, 23.397], [1.414, 7.966, 22.007], [2.876, 4.465, 23.397], [6.978, 2.719, 23.824], [6.661, 7.966, 22.009], [5.54, 2.718, 22.297], [6.98, 9.716, 23.824], [1.617, 10.448, 16.18], [2.069, 7.313, 14.007], [5.542, 9.716, 22.298], [8.066, 5.784, 18.984], [5.807, 10.242, 20.008], [0.291, 2.718, 22.294], [5.584, 1.866, 15.261], [8.128, 4.468, 23.397], [1.405, 0.966, 22.007], [0.013, 8.156, 14.146], [0.293, 6.218, 22.298], [5.698, 2.574, 20.268], [6.253, 6.363, 18.177], [4.136, 7.973, 21.816], [4.168, 2.717, 23.766], [7.891, 1.879, 11.937], [5.63, 6.494, 11.449], [9.36, 4.295, 13.808], [0.421, 10.252, 14.593], [8.894, 2.417, 15.05], [1.907, 3.971, 16.818], [2.63, 5.916, 16.328], [1.733, 7.762, 18.35], [4.465, 7.544, 17.865], [10.155, 8.716, 9.846], [4.216, 3.808, 16.046], [4.943, 10.35, 15.209], [0.788, 8.705, 12.213], [9.024, 0.767, 13.999], [7.036, 4.675, 14.488], [5.369, 1.571, 12.03], [0.905, 4.396, 14.598], [3.256, 8.817, 12.628], [9.742, 8.293, 18.281], [2.315, 5.268, 13.178], [7.134, 7.096, 14.247], [8.73, 7.492, 19.884], [6.924, 1.616, 18.055]]}, "structure_after_r2SCAN": {"cell_angstrom": [10.5, 10.5, 29.0], "elements": "O Si O Si O O O Si Si Si Si O O O O O O O Si O O O O O O O O Si Si O O O Si Si Si Si O O O O O Si O Si Si O O Si O O O Si Si Si O O Si O O O O O O O O O O Si Si O O Si O O O O Hf O Hf O Hf O O O O O O O Hf O O O O Hf O Hf Hf Hf Hf Hf O O O O O O O O Hf Hf O O O O O O O O Hf Hf O O Hf O Hf O O Hf O Hf O Hf O O Hf O Hf O Hf Hf O Hf O O O O Ce O O Ce O O O O O Sc O Ce O O O Ce O Ce Ce Sc O", "tags": "11100011011101111000110011011101001011001111000111100000000100000100000112211211111112122112122122112222121111211122211212222222211211212212112211111111111111111111111", "positions_angstrom": [[8.037, 6.071, 12.224], [0.589, 7.577, 17.276], [6.559, 2.502, 9.728], [8.991, 2.382, 6.276], [5.299, 9.043, 7.175], [9.316, 6.219, 5.19], [6.209, 6.992, 15.832], [9.433, 1.862, 11.163], [4.609, 7.704, 7.758], [0.329, 4.558, 10.282], [6.508, 2.474, 11.318], [3.027, 1.802, 10.684], [9.418, 9.768, 7.538], [10.063, 3.123, 10.319], [7.199, 5.308, 9.738], [3.067, 6.781, 11.358], [4.246, 5.139, 9.588], [3.86, 3.095, 8.064], [1.38, 1.75, 6.635], [6.755, 5.609, 5.183], [0.561, 5.072, 11.828], [4.55, 7.696, 9.345], [10.026, 8.776, 5.189], [5.055, 3.831, 5.924], [6.371, 4.026, 11.875], [8.782, 1.09, 9.786], [8.08, 2.36, 7.63], [4.333, 6.526, 10.421], [0.452, 9.695, 10.866], [9.848, 2.553, 12.743], [10.437, 7.407, 7.388], [5.191, 8.691, 13.97], [5.292, 5.45, 5.856], [2.692, 6.386, 6.207], [2.645, 0.857, 9.377], [8.342, 5.941, 8.816], [3.37, 0.732, 13.276], [9.803, 5.578, 9.507], [0.071, 2.704, 6.548], [8.96, 0.892, 5.572], [1.788, 4.337, 9.55], [10.207, 10.128, 18.515], [9.398, 6.782, 14.347], [3.695, 1.906, 12.196], [9.948, 10.167, 6.04], [8.339, 5.241, 7.375], [8.464, 3.611, 5.357], [7.557, 1.515, 8.871], [10.262, 0.478, 11.559], [10.594, 6.04, 17.246], [6.899, 10.134, 15.662], [4.161, 2.634, 6.541], [5.199, 0.071, 7.69], [8.218, 5.172, 5.756], [0.951, 0.298, 6.037], [2.693, 2.35, 5.87], [10.4, 7.28, 5.757], [2.547, 5.174, 7.3], [3.906, 0.121, 8.669], [1.829, 10.141, 10.115], [8.208, 7.57, 8.657], [5.4, 6.366, 7.223], [3.919, 6.022, 5.173], [6.625, 0.3, 8.398], [1.715, 1.569, 8.198], [3.597, 3.431, 12.824], [4.995, 1.237, 6.564], [9.597, 8.398, 8.388], [3.162, 4.442, 8.628], [3.12, 7.67, 7.101], [1.366, 6.71, 5.355], [6.885, 5.497, 11.298], [0.529, 0.386, 17.399], [1.86, 10.004, 23.488], [1.861, 6.506, 23.493], [0.888, 3.756, 18.419], [4.512, 4.595, 19.379], [1.859, 3.004, 23.489], [7.715, 1.834, 19.646], [3.016, 5.716, 18.957], [4.246, 0.96, 19.288], [3.396, 9.56, 15.614], [5.821, 4.642, 17.823], [7.199, 8.433, 18.367], [2.304, 2.055, 15.943], [4.265, 4.756, 21.479], [4.46, 5.918, 13.924], [9.515, 4.762, 21.478], [3.011, 8.255, 23.064], [4.898, 0.688, 17.271], [8.65, 10.669, 18.7], [9.519, 8.254, 21.48], [0.727, 8.393, 15.889], [3.008, 1.254, 23.062], [6.786, 1.257, 21.676], [5.319, 4.071, 14.084], [0.425, 10.004, 21.959], [5.676, 6.506, 21.964], [4.029, 7.492, 15.454], [3.479, 7.787, 19.183], [9.512, 1.261, 21.476], [1.54, 4.756, 21.674], [9.552, 10.008, 23.427], [9.55, 3.008, 23.429], [5.406, 6.506, 19.757], [9.553, 6.506, 23.435], [10.501, 6.571, 19.927], [0.348, 10.003, 19.936], [5.374, 2.747, 16.903], [9.901, 4.962, 18.956], [6.79, 4.757, 21.673], [4.697, 9.592, 11.233], [8.86, 3.288, 19.467], [8.686, 9.156, 13.649], [4.262, 1.256, 21.479], [7.112, 6.506, 23.492], [4.302, 10.007, 23.437], [3.796, 2.884, 18.354], [6.79, 10.262, 17.616], [8.257, 1.256, 23.061], [3.304, 9.835, 19.384], [4.302, 6.503, 23.432], [8.262, 8.255, 23.063], [1.545, 8.255, 21.673], [3.008, 4.754, 23.063], [7.109, 3.008, 23.49], [6.792, 8.254, 21.675], [5.672, 3.007, 21.963], [7.111, 10.004, 23.49], [1.742, 10.737, 15.851], [2.26, 7.591, 13.884], [5.673, 10.005, 21.964], [8.168, 6.087, 18.698], [5.985, 10.546, 19.67], [0.422, 3.006, 21.96], [5.718, 2.125, 14.944], [8.26, 4.756, 23.062], [1.536, 1.255, 21.672], [0.102, 8.392, 13.993], [0.424, 6.507, 21.963], [5.811, 2.83, 19.939], [6.385, 6.648, 17.834], [4.267, 8.261, 21.482], [4.299, 3.005, 23.431], [7.84, 1.792, 11.92], [5.626, 6.499, 11.411], [9.369, 4.488, 13.828], [0.375, 10.481, 14.414], [8.951, 2.658, 15.137], [2.039, 4.202, 16.72], [2.741, 6.129, 16.027], [1.853, 7.969, 18.16], [4.575, 7.781, 17.534], [10.166, 8.768, 9.825], [4.303, 4.033, 15.787], [5.017, 10.623, 14.895], [0.845, 8.752, 12.109], [8.886, 0.98, 14.108], [7.149, 4.798, 14.397], [5.309, 1.72, 12.022], [0.903, 4.582, 14.583], [3.369, 9.004, 12.307], [9.881, 8.549, 17.995], [2.335, 5.478, 13.181], [7.242, 7.487, 13.975], [8.812, 7.792, 19.569], [7.088, 1.871, 17.734]]}, "run_times": ["melt and quench of 2 cells with the learned potential PET-MAD, 64 runs (167 atoms): 2,553 to 7,236 s each on 4 vCPUs (AMD EPYC, Intel Xeon).", "r²SCAN relaxation, 128 runs (167 atoms): 514 to 8,829 s each on 16 vCPUs (AMD EPYC, Intel Xeon).", "HSE06 single point, 4 runs (167 atoms): 463 to 1,348 s each on 16 vCPUs (AMD EPYC, Intel Xeon)."]}